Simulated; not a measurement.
{"formula": "PdSnSe", "space_group": "Pca2_1", "property": "orbital make-up of the electronic states", "method": {"name": "r²SCAN, with Löwdin's projections of the states", "program": "our DFT code", "known_error": "In our tests on 61 crystals, our DFT code and VASP agreed within 0.05 eV on a centre and 1 point on a share nine times in ten, but another choice of orbitals often changes a share by 10 to 60% of itself, and typically moves a centre by 0.1 eV, or by 0.3 for an early metal's d and 0.7 for a metal's p."}, "notes": ["Our DFT code projects the states on free atoms' orbitals, made orthogonal by Löwdin's method, and our own script averages over energy, so counts and shares are approximate.", "A shell's centre is the mean energy of the middle 80% of its filled states, over all its element's atoms, and its marks are the means around their 10% and 90% points. Its count includes its share of the bonds, so a formally empty shell has one too.", "Energies are from the Fermi level, and states are counted down to −12 eV, or −17 for Sn 5s, Sn 5p and Se 4p. A shell may have gaps between its marks, so its centre is a mean and needn't be a level. Weight in a distant band can pull a mark far out, and the centre too.", "Densities of states are of both spins, and are converged to about 5%, except beside narrow peaks and in dips. Those at the Fermi level are averaged over about 0.1 eV, so beside a steep edge they take in its tail.", "The rest of the states lies in shells that aren't named, such as most elements' outer s, or in no orbital, as between the atoms. Most metals' empty p shells aren't projected on, so their neighbours' counts and shares take in part of that weight.", "These states are calculated without spin–orbit coupling, which would split Se 4p and Sn 5p."], "caution": "The crystal's structure or ground state is in some doubt; see the notes after the results.", "values": {"filled_shells": {"Pd 4d": {"electrons_per_atom": 9.1, "centre_eV": -3.35, "lower_mark_eV": -4.9, "upper_mark_eV": -2.0}, "Sn 5s": {"electrons_per_atom": 1.5, "centre_eV": -7.06, "lower_mark_eV": -9.0, "upper_mark_eV": -2.7}, "Sn 5p": {"electrons_per_atom": 2.2, "centre_eV": -3.15, "lower_mark_eV": null, "upper_mark_eV": -0.8}, "Se 4p": {"electrons_per_atom": 4.5, "centre_eV": -3.16, "lower_mark_eV": -5.8, "upper_mark_eV": -0.8}}, "states_at_the_fermi_level_per_eV_per_atom": 0.049, "mean_states_per_eV_per_atom_in_ranges_from_the_fermi_level": {"−1.5 to 0 eV": 0.52, "−0.3 to 0 eV": 0.16, "0 to 0.3 eV": 0.05, "0 to 1.5 eV": 0.26}, "shares_at_the_fermi_level_percent": {"Se 4p": 43, "Sn 5p": 24, "Pd 4d": 21, "Sn 5s": 6, "the rest": 6}, "states_at_the_fermi_level_per_eV_per_atom_of_its_element": {"Pd 4d": 0.03, "Sn 5s": 0.009, "Sn 5p": 0.035, "Se 4p": 0.063}}, "structure": {"cell": {"a": 6.337, "b": 6.347, "c": 6.303}, "sites": [["Pd", "4a", 0.0003, 0.2438, 0], ["Sn", "4a", 0.118, 0.6292, 0.1172], ["Se", "4a", 0.1255, 0.1298, 0.3757]], "relaxed_in": "r²SCAN", "starting_structure": "a calculated one from the Alexandria database"}, "ground_state": {"method": "r²SCAN", "program": "our DFT code", "energy_above_hull_meV_per_atom": 0, "magnetic_order": "none"}, "notes_on_the_results": {"notes": ["Part of Sn 5p lies far down, among the s bands, which pull its lower mark down to −8.2 eV, so that isn't given as a value.", "Within 1.5 eV of the Fermi level the density of states, per eV and atom and averaged over about 0.1 eV, is highest (0.78) at −0.95 eV. Within 1.5 eV of the Fermi level it is lowest (0.029) at +0.05 eV.", "The remaining notes are on the crystal's structure and ground state.", "The ground state's bands, in r²SCAN, touch or overlap only slightly, and that functional can close a real gap."]}, "run_times": {"this_property": ["Our DFT code, r²SCAN single point with density of states (12 atoms, 6×6×6 k-mesh, 11×11×11 k-mesh for the density of states): 73 s on 16 vCPUs (AMD EPYC)."]}}